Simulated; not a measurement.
{"material": "amorphous Hf₀.₆Mg₀.₄O₁.₆ on Si", "family": "amorphous insulators on silicon, germanium and other cubic channels", "design": {"channel": "Si", "host": "Hf", "guest": "Mg", "share": 0.4, "nitrogen": 0}, "what": "one cell of amorphous Hf₀.₆Mg₀.₄O₁.₆", "formula": "Hf24Mg16O64", "method": "Quenched from the melt with the learned potential PET-MAD, which also gave the vibrations, and relaxed with its cell in r²SCAN (our DFT code). The gap with vibrations is from one snapshot, so its difference from the gap at rest is noisy. A gap is at Γ. It passes over one filled level for every 20 anions, and up to as many empty ones that are spread over fewer than ten atoms. The optical permittivity is from r²SCAN in VASP.", "check_against_measurements": {"summary": "This method failed its check, against internal photoemission from one group on 12 channels and photoemission from seven groups on silicon. Between channels, a change in the insulator's conduction edge over the channel's valence edge was 0.68 eV off (root mean square), where 0.5 was allowed and predicting no change gives 0.70. A change of insulator was 0.69 eV off for electrons, against 0.64, and 0.87 for holes, against 0.92. Without silica, both were about twice as far off as predicting no change. Against internal photoemission, the conduction edges of insulators other than silica lay 0.5 eV too low on silicon, on average, and 0.5 eV too high on germanium. Barriers for holes were 0.7 eV too high on average, and Al₂O₃'s and HfO₂'s on silicon 0.9 to 2.3 eV too high. Nine of the alloy channels weren't compared, SiGe among them. The channel's gap, which the barrier for electrons subtracts, is unchecked, as are the density, the permittivity and the bonds.", "properties": {}}, "caveats": ["By our own rule, a cell is partly crystallised if its cations' strongest Bragg peak is over half a perfect crystal's. Glassy ones have 0.15 to 0.4 of it, and some lie between.", "The hybrid's gaps of these glasses can miss those of real films by about 2 eV either way. Silica's is 9.9 eV against a measured 8.9 (Afanas'ev and Stesmans, 2000)."], "quench_ps": 13.8, "partly_crystallised": false, "density_g_cm3": 7.292, "optical_permittivity_zz": 3.642, "gap_ev": {"r2scan": 4.779, "hse06": 5.78, "dielectric_dependent_pbe0": 6.751, "dielectric_dependent_pbe0_with_vibrations": 6.158}, "cations": {"Hf": {"anions_around": 6.125, "median_bond_angstrom": 2.084}, "Mg": {"anions_around": 4.812, "median_bond_angstrom": 2.028}}, "largest_force_left_ev_angstrom": 0.02, "structure_from_learned_potential": {"lattice_angstrom": [[10.923, 0.0, 0.0], [0.0, 10.923, 0.0], [0.0, 0.0, 10.923]], "sites_fractional": [["O", 0.1745, 0.9028, 0.4065], ["O", 0.7425, 0.7879, 0.1671], ["Hf", 0.8398, 0.1615, 0.9381], ["O", 0.9888, 0.7269, 0.7598], ["Hf", 0.9988, 0.9648, 0.4272], ["Mg", 0.4458, 0.5147, 0.2545], ["O", 0.6863, 0.6002, 0.6308], ["O", 0.5017, 0.694, 0.2081], ["Mg", 0.9179, 0.4703, 0.4157], ["O", 0.3167, 0.3927, 0.211], ["O", 0.1876, 0.6839, 0.5913], ["Mg", 0.8683, 0.9267, 0.1088], ["Hf", 0.6519, 0.1919, 0.2276], ["O", 0.7259, 0.7369, 0.8806], ["O", 0.044, 0.949, 0.6263], ["Hf", 0.4791, 0.1805, 0.5083], ["Hf", 0.7927, 0.4641, 0.6955], ["O", 0.2226, 0.425, 0.5841], ["Mg", 0.3984, 0.5072, 0.9996], ["O", 0.4376, 0.2489, 0.6677], ["Hf", 0.6175, 0.6948, 0.0613], ["Mg", 0.2092, 0.0115, 0.0067], ["Hf", 0.0294, 0.3951, 0.9517], ["Hf", 0.8445, 0.7249, 0.3215], ["O", 0.0639, 0.125, 0.3528], ["Mg", 0.5181, 0.068, 0.0043], ["O", 0.2111, 0.1101, 0.1605], ["O", 0.4632, 0.7002, 0.5671], ["Mg", 0.1417, 0.2764, 0.4812], ["O", 0.922, 0.1099, 0.1037], ["O", 0.2827, 0.854, 0.0436], ["Mg", 0.3807, 0.0959, 0.7799], ["O", 0.7677, 0.5735, 0.0448], ["Hf", 0.8877, 0.6683, 0.934], ["O", 0.3129, 0.9381, 0.7104], ["O", 0.6493, 0.4823, 0.8312], ["Mg", 0.3999, 0.8071, 0.9145], ["Hf", 0.8223, 0.193, 0.62], ["O", 0.5145, 0.81, 0.7707], ["O", 0.8715, 0.0783, 0.7646], ["O", 0.1589, 0.7305, 0.2161], ["Hf", 0.3217, 0.248, 0.093], ["Hf", 0.3459, 0.5613, 0.5262], ["O", 0.5516, 0.0542, 0.8266], ["Hf", 0.3061, 0.3565, 0.7493], ["O", 0.6728, 0.2197, 0.0318], ["O", 0.4083, 0.5142, 0.7087], ["Hf", 0.063, 0.1085, 0.7446], ["O", 0.4852, 0.6437, 0.9317], ["O", 0.2245, 0.1917, 0.7364], ["O", 0.0214, 0.216, 0.8925], ["O", 0.8122, 0.283, 0.2759], ["Mg", 0.6141, 0.6505, 0.4694], ["Hf", 0.2672, 0.0344, 0.3205], ["O", 0.4918, 0.9944, 0.5079], ["O", 0.7245, 0.8921, 0.655], ["O", 0.349, 0.3527, 0.9342], ["O", 0.4763, 0.173, 0.1548], ["O", 0.5519, 0.8733, 0.015], ["Mg", 0.5765, 0.8713, 0.2517], ["O", 0.0611, 0.3745, 0.3437], ["O", 0.2634, 0.5838, 0.3629], ["O", 0.1157, 0.9669, 0.86], ["Hf", 0.1494, 0.7252, 0.033], ["Hf", 0.6908, 0.4104, 0.9938], ["O", 0.9209, 0.5121, 0.8288], ["O", 0.2215, 0.7154, 0.8524], ["O", 0.5, 0.5053, 0.4293], ["O", 0.0348, 0.5665, 0.0377], ["O", 0.304, 0.1722, 0.4363], ["Hf", 0.5468, 0.6284, 0.7505], ["O", 0.1073, 0.34, 0.111], ["Hf", 0.0805, 0.569, 0.6961], ["Hf", 0.1547, 0.5117, 0.2224], ["O", 0.1491, 0.4455, 0.8147], ["Hf", 0.6808, 0.9706, 0.4899], ["O", 0.6528, 0.1434, 0.5695], ["Hf", 0.1644, 0.842, 0.7316], ["O", 0.7701, 0.9904, 0.966], ["O", 0.5662, 0.2708, 0.3692], ["O", 0.7551, 0.565, 0.3755], ["Mg", 0.1242, 0.7203, 0.3985], ["O", 0.9333, 0.786, 0.4786], ["O", 0.3464, 0.109, 0.957], ["Mg", 0.6635, 0.4125, 0.413], ["O", 0.7901, 0.2943, 0.7803], ["O", 0.4003, 0.9259, 0.2725], ["O", 0.2715, 0.5872, 0.0876], ["O", 0.6629, 0.0288, 0.2969], ["Mg", 0.4404, 0.8663, 0.617], ["O", 0.0085, 0.2173, 0.5985], ["O", 0.9297, 0.8939, 0.2752], ["Hf", 0.9859, 0.2346, 0.2251], ["O", 0.5535, 0.4688, 0.1006], ["O", 0.8478, 0.0493, 0.4921], ["Hf", 0.6629, 0.9161, 0.8334], ["O", 0.9767, 0.8022, 0.0173], ["O", 0.7808, 0.3614, 0.5402], ["O", 0.9513, 0.5135, 0.5906], ["Mg", 0.3373, 0.7732, 0.2016], ["O", 0.6756, 0.8051, 0.4034], ["O", 0.9939, 0.6056, 0.3163], ["Mg", 0.8938, 0.8327, 0.6474], ["O", 0.8657, 0.3458, 0.0199]]}, "structure_after_r2scan": {"lattice_angstrom": [[10.891, 0.175, 0.021], [0.175, 11.096, 0.096], [0.021, 0.096, 10.739]], "sites_fractional": [["O", 0.1775, 0.901, 0.4076], ["O", 0.7429, 0.7856, 0.168], ["Hf", 0.8422, 0.1626, 0.9385], ["O", 0.9928, 0.7237, 0.7638], ["Hf", 0.9988, 0.9636, 0.4245], ["Mg", 0.4341, 0.5172, 0.2517], ["O", 0.6848, 0.6035, 0.629], ["O", 0.5036, 0.6954, 0.2174], ["Mg", 0.9162, 0.4714, 0.4123], ["O", 0.3157, 0.3854, 0.2167], ["O", 0.1866, 0.6832, 0.5902], ["Mg", 0.8688, 0.9243, 0.1058], ["Hf", 0.6478, 0.1897, 0.2226], ["O", 0.7303, 0.7401, 0.8913], ["O", 0.0422, 0.9485, 0.6251], ["Hf", 0.4797, 0.184, 0.5054], ["Hf", 0.7914, 0.465, 0.6938], ["O", 0.222, 0.4278, 0.5818], ["Mg", 0.4017, 0.5066, 0.993], ["O", 0.4405, 0.2498, 0.6671], ["Hf", 0.6189, 0.6886, 0.0674], ["Mg", 0.1977, 0.0128, 0.0111], ["Hf", 0.0321, 0.392, 0.949], ["Hf", 0.8457, 0.7263, 0.3254], ["O", 0.0588, 0.1219, 0.3506], ["Mg", 0.492, 0.0488, 0.0113], ["O", 0.2119, 0.1092, 0.1655], ["O", 0.4572, 0.7003, 0.5644], ["Mg", 0.143, 0.2784, 0.4826], ["O", 0.9313, 0.1049, 0.1011], ["O", 0.2822, 0.8574, 0.0453], ["Mg", 0.374, 0.0937, 0.7756], ["O", 0.7728, 0.5695, 0.0513], ["Hf", 0.8919, 0.6652, 0.9393], ["O", 0.308, 0.9396, 0.7036], ["O", 0.6499, 0.4864, 0.8335], ["Mg", 0.3986, 0.8055, 0.9143], ["Hf", 0.821, 0.1957, 0.617], ["O", 0.516, 0.8094, 0.7683], ["O", 0.8755, 0.0851, 0.7638], ["O", 0.1628, 0.739, 0.2182], ["Hf", 0.3149, 0.2485, 0.0923], ["Hf", 0.3464, 0.5611, 0.5259], ["O", 0.5403, 0.0477, 0.8333], ["Hf", 0.3075, 0.3558, 0.7474], ["O", 0.6801, 0.2287, 0.032], ["O", 0.4085, 0.5118, 0.7103], ["Hf", 0.0659, 0.1091, 0.7406], ["O", 0.4879, 0.6454, 0.934], ["O", 0.2227, 0.1974, 0.7261], ["O", 0.0251, 0.2179, 0.8883], ["O", 0.8067, 0.2793, 0.2742], ["Mg", 0.6098, 0.6502, 0.4611], ["Hf", 0.2675, 0.0352, 0.327], ["O", 0.4945, 0.9999, 0.5109], ["O", 0.7281, 0.8978, 0.6614], ["O", 0.3497, 0.3536, 0.9346], ["O", 0.4749, 0.1694, 0.1487], ["O", 0.5482, 0.8687, 0.0202], ["Mg", 0.5817, 0.8723, 0.2502], ["O", 0.0566, 0.3714, 0.3391], ["O", 0.2611, 0.5784, 0.361], ["O", 0.1133, 0.9656, 0.859], ["Hf", 0.1553, 0.7243, 0.0373], ["Hf", 0.6976, 0.4124, 0.9973], ["O", 0.9193, 0.5117, 0.8299], ["O", 0.2346, 0.7208, 0.8557], ["O", 0.5001, 0.5052, 0.4279], ["O", 0.0442, 0.5619, 0.0407], ["O", 0.3021, 0.1725, 0.4391], ["Hf", 0.5428, 0.6289, 0.748], ["O", 0.1153, 0.3328, 0.1067], ["Hf", 0.0781, 0.5678, 0.6902], ["Hf", 0.1536, 0.5041, 0.2217], ["O", 0.1511, 0.4493, 0.814], ["Hf", 0.6831, 0.973, 0.4909], ["O", 0.6534, 0.1456, 0.5669], ["Hf", 0.1654, 0.8408, 0.731], ["O", 0.7687, 0.9954, 0.9659], ["O", 0.5628, 0.2737, 0.3631], ["O", 0.7548, 0.5666, 0.3694], ["Mg", 0.1237, 0.7189, 0.3983], ["O", 0.9382, 0.7847, 0.4816], ["O", 0.3296, 0.1115, 0.9539], ["Mg", 0.6648, 0.4119, 0.3997], ["O", 0.7904, 0.2983, 0.7827], ["O", 0.4051, 0.9311, 0.2741], ["O", 0.2803, 0.5845, 0.0953], ["O", 0.6643, 0.0281, 0.294], ["Mg", 0.4392, 0.8668, 0.6117], ["O", 0.0059, 0.2179, 0.5927], ["O", 0.9268, 0.892, 0.2752], ["Hf", 0.982, 0.2347, 0.2201], ["O", 0.5564, 0.472, 0.1029], ["O", 0.848, 0.0498, 0.4923], ["Hf", 0.6595, 0.9148, 0.84], ["O", 0.9785, 0.7967, 0.0199], ["O", 0.7772, 0.3648, 0.5381], ["O", 0.9491, 0.5123, 0.5876], ["Mg", 0.3402, 0.7829, 0.2079], ["O", 0.6773, 0.8069, 0.4095], ["O", 0.9969, 0.6056, 0.3159], ["Mg", 0.8969, 0.835, 0.651], ["O", 0.8749, 0.3427, 0.0296]]}, "run_times": ["r²SCAN and HSE06 on the channel's crystal in our DFT code (8 atoms): 26 s on 16 vCPUs (Intel Xeon).", "melt, quench and vibrations of the glass with PET-MAD, 6 runs (104 atoms): 1,534 to 2,556 s each on 4 vCPUs (AMD EPYC).", "r²SCAN relaxation of the glass in our DFT code, 6 runs (104 atoms): 89 to 651 s each on 16 vCPUs (AMD EPYC, Intel Xeon).", "levels of the glass in our DFT code, once with HSE06 and twice with dielectric-dependent PBE0, 6 runs (104 atoms): 507 to 1,567 s each on 16 vCPUs (AMD EPYC, Intel Xeon).", "melt and quench of the insulator on the channel with PET-MAD, 10 runs (221 atoms): 489 to 1,217 s each on 16 vCPUs (AMD EPYC, Intel Xeon).", "r²SCAN relaxation of the stack in our DFT code, 10 runs (221 atoms): 156 to 453 s each on 16 vCPUs (AMD EPYC, Intel Xeon)."]}